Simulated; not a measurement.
{"formula": "Cu2InF8", "space_group": "I422", "property": "optical response and colour of a metal", "method": {"name": "r²SCAN", "program": "dft", "known_error": "In our tests on 21 metals, its reflectance near 633 nm missed the measured one by 4 percentage points in the median, but by 19 to 28 in copper, TiN and AuAl₂, and in an earlier test by 38 in VN."}, "notes": ["The spectrum is that of independent particles, without local fields or spin–orbit coupling. The free electrons' damping isn't calculated, but taken as 0.1 eV. The transitions between bands are smeared by 0.1 eV, and their lifetimes, which would smooth peaks and dips, are left out.", "A reflectance is a flat surface's at normal incidence, and the colour is that of its mirror reflection in daylight. They and ε are means over polarisations. The film is free-standing and has that mean ε, and the sunlight is AM1.5G. The sphere is far smaller than the wavelength, and a value for a range is a mean over photon energy.", "These are the figures of the magnetic order that is given, and can change much with that order. The plasma energy and colour can be far off if the moments are false.", "The lowest plasmon is taken as the first energy at which ε₁ rises through zero with an ε₂ under 2, or under 5 if that zero is sharp. The strongest peak of energy loss can lie far higher.", "The remaining notes are on the crystal's structure and ground state.", "Without a U, r²SCAN can turn an insulating oxide or halide with moments into a metal.", "r²SCAN can give a metal moments that are too large, or that the real one lacks, and can choose the wrong order."], "values": {"unscreened_plasma_energy_of_free_electrons_eV": 1.06, "least_unscreened_plasma_energy_over_polarisations_eV": 0.91, "polarisation_of_plasmon_and_onset": "along c", "lowest_plasmon_eV": 0.95, "interband_onset_eV": null, "width_of_clear_window_above_plasmon_eV": 1.09, "reflectance_percent": {"450 nm": 8, "550 nm": 8, "633 nm": 8, "650 nm": 7}, "permittivity_at_633_nm": {"ε1": 3.1, "ε2": 0.35}, "interband_ε2": {"0.5 eV": 0.16, "0.75 eV": 0.0, "1 eV": 0.04, "1.25 eV": 0.55, "1.5 eV": 0.57, "2 eV": 0.42, "3 eV": 0.6, "5 eV": 1.9}, "colour_CIELAB": {"L*": 35, "a*": -2, "b*": -1, "C*": 2}, "sunlight_absorbed_by_an_opaque_piece_percent": 90, "daylight_through_a_10_nm_film_percent": 92, "width_of_hyperbolic_range_eV": 0.33, "absorption_of_a_small_sphere_in_water_um2_per_um3": {"400 to 700 nm": 4.5, "700 to 1350 nm": 2.0}, "mean_interband_ε2_from_800_to_2500_nm": 0.25}, "structure": {"cell": {"a": 5.256, "c": 9.776}, "sites": [["Cu", "4d", 0, 0.5, 0.25], ["In", "2a", 0, 0, 0], ["F", "16k", 0.1618, 0.3088, 0.8785]], "relaxed_in": "r²SCAN", "starting_structure": "a calculated one from the Alexandria database"}, "ground_state": {"method": "r²SCAN", "program": "dft", "energy_above_hull_meV_per_atom": 93, "magnetic_order": "ferromagnetic"}, "notes_on_the_results": {"notes": ["The free electrons' plasma energy is 1.06 eV (0.9 across c and 1.3 along c). The plasmon is given for light polarised along c, where the crystal conducts best. With the transitions between bands, the lowest plasmon lies at 0.95 eV, where that polarisation's ε₁ rises through zero and ε₂, with the free electrons' part, is 0.22. By axis, the lowest plasmons are: 0.55 eV across c and 0.95 eV along c.", "Up to 8 eV, the mean ε₂ of the transitions between bands has 5 peaks, of which the lowest in energy and the most prominent are 0.60 at 1.4 eV, 1.3 at 2.7 eV, 2.3 at 4.6 eV and 0.89 at 7.0 eV. For light polarised along c, the ε₂ of the transitions between bands is already over 1 at 0.3 eV, the lowest energy that is looked at, so no onset is given. But it falls under 1 higher up. Counting only energies below 5 eV, it stays there longest from 0.47 eV, and that stretch ends at 2.05 eV. It stays under 1 from the plasmon up to 2.05 eV, which is a clear window of 1.09 eV.", "At 633 nm, depending on the polarisation, it reflects 7% across c and 9% along c, a contrast of 2 points.", "Between 0.5 and 5 eV, a small sphere of it in water absorbs with its most prominent peak at 0.71 eV, where its cross-section for each volume is 53 μm² per μm³ and ε is −3.6 + 0.48i for the polarisation that absorbs most. The sphere's plasmon needs ε₁ near −3.5 and a small ε₂.", "From 0.59 eV to 0.92 eV the crystal is hyperbolic: ε₁ is negative for one polarisation and positive for another, and in both larger in size than ε₂. The loss matters least at 0.74 eV, where ε is 1.4 + 0.20i across c and −2.9 + 0.43i along c. Its lower end is set by the positive ε₁, and just beyond it ε is 0.32 + 0.41i across c. Its upper end is set by the negative ε₁, and just beyond it ε is −0.22 + 0.23i along c.", "The remaining notes are on the crystal's structure and ground state.", "The ground state's Fermi level lies about 0.3 eV above a gap of about 0.3 eV, with 1 electron between them for every 11 atoms, and about 0.3 eV below a gap of about 0.8 eV, with 1 hole between them for every 11 atoms."]}, "run_times": {"this_property": ["r²SCAN single point with independent-particle optics (11 atoms, 1,024 k-points, 99 bands, k·p interpolation between the k-points, spin-polarised): 62 s on 16 vCPUs (AMD EPYC)."]}}